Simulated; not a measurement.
{"formula": "La2RhTe", "space_group": "R-3m", "property": "optical response and colour of a metal", "method": {"name": "r²SCAN+rVV10", "program": "dft", "known_error": "In our tests on 21 metals, its reflectance near 633 nm missed the measured one by 4 percentage points in the median, but by 19 to 28 in copper, TiN and AuAl₂, and in an earlier test by 38 in VN."}, "notes": ["The spectrum is that of independent particles, without local fields or spin–orbit coupling. The free electrons' damping isn't calculated, but taken as 0.1 eV. The transitions between bands are smeared by 0.1 eV, and their lifetimes, which would smooth peaks and dips, are left out.", "A reflectance is a flat surface's at normal incidence, and the colour is that of its mirror reflection in daylight. They and ε are means over polarisations. The film is free-standing and has that mean ε, and the sunlight is AM1.5G. The sphere is far smaller than the wavelength, and a value for a range is a mean over photon energy. The dip is the lowest clear local minimum from 390 to 750 nm, and its place is only rough.", "r²SCAN+rVV10 misplaces the f levels of La, so the transitions from or to them are unreliable.", "The lowest plasmon is taken as the first energy at which ε₁ rises through zero with an ε₂ under 2, or under 5 if that zero is sharp. The strongest peak of energy loss can lie far higher. Over 8 eV ε₁ often grazes zero, so the plasmon can be many eV wide, and another zero could have counted. Its energy hasn't been tested against measurement."], "structure": {"cell": {"a": 4.263, "c": 22.753}, "sites": [["La", "6c", 0, 0, 0.2632], ["Rh", "3a", 0, 0, 0], ["Te", "3b", 0, 0, 0.5]], "relaxed_in": "r²SCAN+rVV10", "starting_structure": "a calculated one from the Alexandria database"}, "values": {"unscreened_plasma_energy_of_free_electrons_eV": 3.59, "least_unscreened_plasma_energy_over_polarisations_eV": 3.47, "polarisation_of_plasmon_and_onset": "none, as they are those of the mean ε", "lowest_plasmon_eV": 11.57, "interband_onset_eV": null, "reflectance_percent": {"450 nm": 47, "550 nm": 41, "633 nm": 34, "650 nm": 32}, "permittivity_at_633_nm": {"ε1": 11, "ε2": 6.8}, "dip_in_reflectance": {"wavelength_nm": 660, "reflectance_percent": 31}, "interband_ε2": {"0.5 eV": 2.9, "0.75 eV": 5.8, "1 eV": 7.6, "1.25 eV": 7.0, "1.5 eV": 9.8, "2 eV": 7.4, "3 eV": 13, "5 eV": 9.1}, "colour_CIELAB": {"L*": 69, "a*": 0, "b*": -7, "C*": 7}, "sunlight_absorbed_by_an_opaque_piece_percent": 60, "daylight_through_a_10_nm_film_percent": 34, "width_of_hyperbolic_range_eV": 0.0, "absorption_of_a_small_sphere_in_water_um2_per_um3": {"400 to 700 nm": 11, "700 to 1350 nm": 6.8}, "mean_interband_ε2_from_800_to_2500_nm": 6.8}, "ground_state": {"method": "r²SCAN+rVV10", "program": "dft", "energy_above_hull_meV_per_atom": 58, "magnetic_order": "none"}, "notes_on_the_results": {"notes": ["The free electrons' plasma energy is 3.59 eV (3.5 across c and 3.8 along c). The mean ε₁ first rises through zero at 0.84 eV, but with an ε₂ of 9.3 that is too damped to count as a plasmon. The lowest zero that is sharp, or has little loss, is the plasmon at 11.57 eV.", "Up to 8 eV, the mean ε₂ of the transitions between bands has local peaks of 10 at 1.6 eV and 18 at 2.7 eV. It is already over 1 at 0.3 eV, the lowest energy that is looked at, so no onset is given. A clear window, in which it stays under 1 just above the plasmon, is looked for only where the plasmon lies under 5 eV.", "At 633 nm, depending on the polarisation, it reflects 33% across c and 35% along c, a contrast of 3 points by the unrounded values.", "Between 0.5 and 5 eV, a small sphere of it in water absorbs with its most prominent peak at 0.77 eV, where its cross-section for each volume is 9.1 μm² per μm³ and ε is −4.4 + 8.5i for the polarisation that absorbs most. By 5 eV that cross-section has risen further, to 55. The sphere's plasmon needs ε₁ near −3.5 and a small ε₂.", "From 0.82 eV to 1.14 eV, ε₁ is negative for one polarisation and positive for another, and that is the widest of several such stretches. But to count as hyperbolic it has to be larger in size than ε₂ in both, and no such range is 0.05 eV wide. Within that stretch it comes nearest at 1.04 eV, where ε is 5.0 + 7.2i across c and −1.3 + 10i along c."]}, "run_times": {"this_property": ["r²SCAN+rVV10 single point with independent-particle optics (4 atoms, 500 k-points, 90 bands, k·p interpolation between the k-points): 52 s on 4 vCPUs (AMD EPYC)."]}}